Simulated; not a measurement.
{"formula": "CrTeI", "space_group": "Pmmn", "property": "magnetic moments under pressure", "method": {"name": "r²SCAN+rVV10, from cells of slightly less and more volume with the shape and atoms relaxed, at 0 K", "program": "dft", "known_error": "In our tests of r²SCAN on three strongly magnetic metals, the net moment's fall with pressure was within 12% of the measured one in two of them, but three times too small in YFe₂, and in 29 crystals whose d ln m/d ln V was 1 or more, another meta-GGA found no magnetic order in half, and typically differed by a factor of two in the rest."}, "notes": ["Its molecules, chains or layers are only weakly bound to one another, so the modulus, and any slope per GPa, is rough.", "The values leave out spin–orbit coupling.", "The remaining notes are on the crystal's structure and ground state.", "Without a U, r²SCAN+rVV10 can turn an insulating oxide or halide with moments into a metal.", "r²SCAN+rVV10 can give a metal moments that are too large, or that the real one lacks, and can choose the wrong order.", "r²SCAN's large moments on Cr made several metals' volumes over 5% too large in our tests."], "caution": "The crystal's structure or ground state is in some doubt; see the notes after the results.", "structure": {"origin_choice": 2, "cell": {"a": 3.92, "b": 5.46, "c": 8.436}, "sites": [["Cr", "2a", 0.25, 0.25, 0.1378], ["Te", "2b", 0.25, 0.75, 0.0865], ["I", "2b", 0.25, 0.75, 0.6371]], "relaxed_in": "r²SCAN+rVV10", "starting_structure": "a calculated one, made by putting other elements into a structure from the Materials Project or the Crystallography Open Database and relaxing it with the learned potential PET-OMat"}, "values": {"log_moment_slope_with_log_volume": 0.14, "hydrostatic_bulk_modulus_GPa": 18.7}, "ground_state": {"method": "r²SCAN+rVV10", "program": "dft", "energy_above_hull_meV_per_atom": 15, "magnetic_order": "ferromagnetic", "kind_of_order_is_decided_in_this_method": false}, "notes_on_the_results": {"notes": ["With 2% less and more volume (steps of 0.02 in ln V), and the shape and atoms relaxed, in the same magnetic order, the pressure changes by +0.42 and −0.33 GPa, which is a bulk modulus of 18.7 GPa. Each 1% of volume changes a by 0.10%, b by 0.05% and c by 0.86%.", "The integral of the spin density's size, which is 1.30 μB per atom, changes by −0.30% when squeezed and by +0.28% when stretched, so d ln m/d ln V is 0.14. The net moment changes by +0.001 and −0.001 μB per formula unit.", "The remaining notes are on the crystal's structure and ground state.", "The crystal lies 15 meV per atom above another structure of this formula, one from our own calculations in space group F-43m.", "The magnetic order is undecided, since the lowest states are too close to rank with confidence.", "Spin–orbit coupling takes the ground state's density of states at the Fermi level from 0.15 to 0.20 per eV per atom."]}, "run_times": {"this_property": ["r²SCAN+rVV10 relaxation in a fixed cell, 6 runs (6 atoms, 504 k-points, spin-polarised): from 33 s (1 step) to 55 s (4 steps) on 16 vCPUs (Intel Xeon), summing to 4.3 min."]}}